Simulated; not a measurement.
{"formula": "CaY5Pd6", "space_group": "Immm", "property": "relaxed structure and formation energy", "method": {"name": "r²SCAN", "program": "dft", "known_error": "On alloys and other crystals with few anions or none in our tests, it missed measured formation enthalpies by 0.05 eV per atom and volumes by 1.5% on average. Its competing phases and elements may have used any of our builds. Put on one zero, their energies agreed within 0.13 meV per atom in nine of ten, but about one magnetic run in fifty ended in another state."}, "notes": ["A learned potential took the relaxation's first steps, and DFT finished it. No distortion of lower symmetry was looked for, except any that an order of spins or orbitals brings, so the crystal may be unstable against one.", "The hull is built from a list of measured and predicted phases of these elements, in the same method. Most of those were relaxed by a learned potential and then loosely by DFT, which in a few left the potential's cell as it was.", "In our tests the cohesive energies of 22 transition metals missed by 0.4 eV per atom on average, and a compound carries its elements' errors in proportion.", "The states at the Fermi level are averaged over about 0.1 eV.", "A label such as Y1 counts that element's sites, in the structure's order.", "The formation energy is relative to fcc Ca, hcp Y (ferromagnetic in r²SCAN, unlike the real metal; the moments lower that metal by about 40 meV per Y atom) and fcc Pd (ferromagnetic in r²SCAN, unlike the real metal; the moments lower that metal by about 10 meV per Pd atom).", "Our list of phases has no other structure of this formula, so none was compared."], "structure": {"cell": {"a": 4.954, "b": 6.998, "c": 14.857}, "sites": [["Ca", "2a", 0, 0, 0], ["Y", "2d", 0.5, 0, 0.5], ["Y", "4i", 0, 0, 0.3316], ["Y", "4j", 0.5, 0, 0.1619], ["Pd", "4h", 0, 0.2321, 0.5], ["Pd", "8l", 0, 0.2596, 0.1728]], "relaxed_in": "r²SCAN", "before_relaxation": {"source": "a calculated one from the Alexandria database", "space_group": "Immm", "cell": {"a": 4.984, "b": 7.03, "c": 14.941}, "sites": [["Ca", "2a", 0, 0, 0], ["Y", "2d", 0.5, 0, 0.5], ["Y", "4i", 0, 0, 0.3317], ["Y", "4j", 0.5, 0, 0.1624], ["Pd", "4h", 0, 0.2337, 0.5], ["Pd", "8l", 0, 0.259, 0.1724]]}}, "values": {"formation_energy_eV_per_atom": -0.862, "energy_above_hull_meV_per_atom": 20, "cohesive_energy_eV_per_atom": 4.8, "band_gap_eV": 0.0, "states_at_fermi_level_per_eV_per_atom": 0.51, "unenhanced_sommerfeld_coefficient_mJ_per_K2_per_mol_of_atoms": 1.21, "density_g_per_cm3": 7.24, "volume_Å3_per_atom": 21.46, "magnetic_order": "none", "dimensions_of_bonding": 3, "is_polar": false, "nearest_neighbours_Å": {"Y–Pd": 2.96, "Ca–Pd": 3.11}, "neighbours": {"Ca": "8 Pd (4 at 3.11 and 4 at 3.15 Å) and 6 Y (4 at 3.45 and 2 at 3.50 Å)", "Y1": "8 Pd (4 at 2.96 and 4 at 3.07 Å), 2 Ca at 3.50 Å and 4 Y at 3.52 Å", "Y2": "8 Pd (4 at 2.98 and 4 at 2.99 Å) and 6 Y (2 at 3.50, 2 at 3.52 and 2 at 3.53 Å)", "Y3": "8 Pd (2 at 2.98, 2 at 3.05 and 4 at 3.08 Å), 2 Ca at 3.45 Å and 4 Y (2 at 3.50 and 2 at 3.53 Å)", "Pd1": "6 Y (2 at 2.96, 2 at 2.98 and 2 at 3.05 Å), 2 Ca at 3.11 Å and 5 Pd (1 at 3.25 and 4 at 3.57 Å)", "Pd2": "7 Y at 2.98 to 3.08 Å, 1 Ca at 3.15 Å and 6 Pd at 3.36 to 3.63 Å"}, "lowest_mixture_of_other_formulas": [{"formula": "YPd", "space_group": "Cmcm", "share_of_atoms": 0.667, "formation_energy_eV_per_atom": -0.921, "structure_is_from": "the Materials Project"}, {"formula": "CaYPd2", "space_group": "P4/mmm", "share_of_atoms": 0.333, "formation_energy_eV_per_atom": -0.805, "structure_is_from": "Alexandria"}], "energy_above_that_mixture_meV_per_atom": 20}, "notes_on_the_results": {"notes": ["The relaxed crystal is itself among the listed phases, one from Alexandria.", "No lower state came from starting with parallel or opposed spins."]}, "run_times": {"relaxation_and_ground_state": ["The learned potential PET-MAD, first guess at the structure, which DFT may not use (12 atoms): 17 s on 4 vCPUs (AMD EPYC).", "r²SCAN single point, 10 runs (12 atoms): from 10 s (135 k-points, light settings) to 32 s (135 k-points, spin-polarised, light settings) on 4 vCPUs (AMD EPYC), summing to 3.5 min.", "r²SCAN single point (12 atoms, 360 k-points): 13 s on 16 vCPUs (AMD EPYC).", "r²SCAN relaxation (12 atoms, 144 k-points, 4 steps): 9 s on 16 vCPUs (AMD EPYC).", "r²SCAN single point with band energies (12 atoms, 200 k-points, bands at 162 k-points): 20 s on 16 vCPUs (AMD EPYC).", "Together these used 27 vCPU-minutes."]}}